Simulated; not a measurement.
{"formula": "BaEr4Si5O17", "space_group": "P2_1/m", "property": "Bader charges", "method": {"name": "r²SCAN, with Bader's analysis of the density", "program": "our DFT code", "known_error": "In our tests on ten compounds of lanthanides with 4f in the core, our DFT code's charge on the lanthanide was 0.03 to 0.08 e higher than VASP's, and no other element's differed by more."}, "notes": ["Sites are numbered by element in the order of the structure's list, and are given only where an element's atoms differ by 0.05 e or more.", "A Bader charge is not an oxidation state: in a salt it's usually smaller, and in an alloy it also counts how the atoms share the space.", "Our own script averages the atoms' charges, and gives any maximum of the density on a bond between two like atoms of a non-metal or metalloid to those atoms.", "The remaining notes are on the crystal's structure and ground state.", "Er is calculated as trivalent, with its 4f electrons held in the core, so their moment and levels are left out. Its PAW file is pslibrary's, regenerated with an added f projector that was set by agreement with VASP.", "The gap in r²SCAN is usually too narrow, but the 4f levels that are left out, above all Pr's and Tb's, can really lie inside a wide gap, and make the real one narrower still."], "structure": {"cell": {"a": 5.488, "b": 19.723, "c": 6.83, "beta": 106.76}, "sites": [["Ba", "2e", 0.2401, 0.25, 0.3107], ["Er", "4f", 0.3025, 0.0384, 0.618], ["Er", "4f", 0.3551, 0.6589, 0.022], ["Si", "2e", 0.0632, 0.25, 0.779], ["Si", "4f", 0.1969, 0.0613, 0.0947], ["Si", "4f", 0.2297, 0.635, 0.4954], ["O", "2a", 0, 0, 0], ["O", "2e", 0.3577, 0.25, 0.9183], ["O", "2e", 0.8614, 0.25, 0.9114], ["O", "4f", 0.0185, 0.1834, 0.6281], ["O", "4f", 0.0397, 0.1289, 0.1114], ["O", "4f", 0.1013, 0.5626, 0.5199], ["O", "4f", 0.3649, 0.6728, 0.7074], ["O", "4f", 0.3711, 0.0735, 0.939], ["O", "4f", 0.3761, 0.0348, 0.3147], ["O", "4f", 0.4216, 0.6288, 0.3525]], "relaxed_in": "r²SCAN", "starting_structure": "a calculated one from the Materials Project"}, "values": {"mean_charges_e": {"Ba": 1.67, "Er": 2.27, "Si": 3.32, "O": -1.61}, "charges_of_unlike_sites_e": {"O1": -1.72, "O2": -1.6, "O3": -1.6, "O4": -1.7, "O5": -1.59, "O6": -1.58, "O7": -1.59, "O8": -1.58, "O9": -1.58, "O10": -1.6}, "mean_basin_volumes_Å3": {"Ba": 24.9, "Er": 13.0, "Si": 2.8, "O": 15.5}}, "ground_state": {"method": "r²SCAN", "program": "our DFT code", "energy_above_hull_meV_per_atom": 0, "magnetic_order_without_4f_moments": "none"}, "run_times": {"this_property": ["Our DFT code, r²SCAN single point with Bader charges (54 atoms, 60 k-points): 77 s on 16 vCPUs (AMD EPYC)."]}}